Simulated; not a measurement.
{"formula": "K2B2Se7", "space_group": "C2/c", "property": "lattice thermal conductivity", "of": {"temperature_K": 600}, "method": {"name": "the phonons' Boltzmann equation with three-phonon, four-phonon and isotope scattering, and wave-like tunnelling between branches, on forces from r²SCAN+rVV10", "program": "The DFT code, phono3py 4.13 and FourPhonon 1.3, with our own scripts for the force constants", "known_error": "In our test of r²SCAN near 300 K on 7 crystals with such strongly damped phonons, it was typically a factor of 1.4 from the measured value, and mostly too low."}, "notes": ["The conductivity is a mean over directions, for the perfect lattice as it is at 0 K, whether or not that survives to this temperature.", "The force constants were fitted to the forces in 70 randomly displaced supercells, with Born charges found by perturbation theory with r²SCAN.", "The strongest bonds set the cubic forces' share, which says little of a loosely held atom.", "The carriers' medians are weighted by the heat that each mode carries, and that of the free path needn't be the product of the other two. These medians follow whichever modes still carry the heat, so more scattering can raise them.", "The carriers' speed along a direction is only its part that way, and the figures that name no direction are of the mean.", "Branches are counted from the lowest at each wavevector.", "The phonons' mesh has 270 wavevectors, and a listed mode's share of the heat is that of all its equivalent wavevectors together. The modes nearest Γ also stand for the longer waves that the mesh misses, so their shares, and those of the lowest frequencies, depend on the mesh. The four-phonon rates are sampled at random, so the lifetime and share of a mode that is scattered mostly that way can be far off.", "Tunnelling between branches is in the conductivity, and is left out of the shares of the heat and of the medians.", "An element's sites are numbered in the order in which the structure lists them.", "Wavevectors q are in the reciprocal axes of the conventional cell.", "The remaining notes are on the crystal's structure and ground state.", "The gap in r²SCAN+rVV10 is typically 20 to 30% too narrow, by our tests."], "caution": "Some of these results are doubtful; see the notes after them.", "structure": {"cell": {"a": 15.481, "b": 7.004, "c": 12.122, "beta": 120.4}, "sites": [["K", "8f", 0.1026, 0.2237, 0.0215], ["B", "8f", 0.1167, 0.2743, 0.348], ["Se", "4e", 0, 0.4643, 0.25], ["Se", "8f", 0.0828, 0.0069, 0.2677], ["Se", "8f", 0.1288, 0.3, 0.5231], ["Se", "8f", 0.2303, 0.3874, 0.3302]], "relaxed_in": "r²SCAN+rVV10", "starting_structure": "a measured one from the Crystallography Open Database"}, "values": {"conductivity_W_per_m_K": 0.53, "conductivity_by_axis_W_per_m_K": {"a": 0.56, "b": 0.35, "c": 0.46}, "principal_conductivities_W_per_m_K": [0.35, 0.39, 0.86], "isotopically_pure_conductivity_W_per_m_K": 0.54, "conductivity_in_100_nm_grains_W_per_m_K": 0.48, "conductivity_by_axis_within_one_100_nm_grain_W_per_m_K": {"a": 0.52, "b": 0.31, "c": 0.41}, "frequency_below_which_heat_is_carried_in_100_nm_grains_cm-1": {"50%": 26, "90%": 99}, "percent_of_heat_by_the_lowest_three_branches_in_100_nm_grains": 66, "lattice_thermal_diffusivity_mm2_per_s": 0.34, "isochoric_heat_capacity_MJ_per_m3_K": 1.55, "heat_carriers": {"median_free_path_nm": 9.5, "median_speed_km_per_s": 1.5, "median_lifetime_ps": 5.4, "percent_of_heat_capacity_that_carries_half_the_heat": 0.56}, "heat_carriers_along_the_best_direction": {"median_speed_km_per_s": 1.4, "median_lifetime_ps": 4.5, "percent_of_heat_capacity_that_carries_half_the_heat": 0.48}, "heat_carriers_along_the_worst_direction": {"median_speed_km_per_s": 1.0, "median_lifetime_ps": 7.9, "percent_of_heat_capacity_that_carries_half_the_heat": 0.22}, "frequency_below_which_heat_is_carried_cm-1": {"50%": 24, "90%": 93}, "percent_of_heat_by_frequency_cm-1": {"0 to 20": 33, "20 to 40": 39, "40 to 60": 9, "60 to 80": 5, "80 to 100": 5, "100 to 120": 3, "120 to 140": 1, "over 140": 4}, "percent_of_heat_by_branch": {"1": 22, "2": 25, "3": 23, "4": 4, "5": 3, "6": 2, "7 to 66": 21}, "modes_that_carry_the_most_heat": [{"branch": 3, "at": "q = (0, 0, 1/5)", "equivalent_wavevectors": 2, "frequency_cm-1": 22, "speed_km_per_s": 3.5, "lifetime_ps": 9.2, "percent_of_heat": 3.2}, {"branch": 3, "at": "q = (1/3, 0, −1/5)", "equivalent_wavevectors": 2, "frequency_cm-1": 22, "speed_km_per_s": 3.5, "lifetime_ps": 7.5, "percent_of_heat": 3.1}, {"branch": 2, "at": "q = (0, 1/9, 1/5)", "equivalent_wavevectors": 4, "frequency_cm-1": 16, "speed_km_per_s": 2.0, "lifetime_ps": 17, "percent_of_heat": 3.0}, {"branch": 3, "at": "q = (0, 1/9, 0)", "equivalent_wavevectors": 2, "frequency_cm-1": 14, "speed_km_per_s": 2.6, "lifetime_ps": 19, "percent_of_heat": 2.9}, {"branch": 3, "at": "q = (1/3, 0, 0)", "equivalent_wavevectors": 2, "frequency_cm-1": 34, "speed_km_per_s": 3.7, "lifetime_ps": 5.9, "percent_of_heat": 2.6}, {"branch": 3, "at": "q = (1/3, 1/9, −1/5)", "equivalent_wavevectors": 4, "frequency_cm-1": 24, "speed_km_per_s": 2.8, "lifetime_ps": 6.1, "percent_of_heat": 2.6}, {"branch": 2, "at": "q = (0, 0, 1/5)", "equivalent_wavevectors": 2, "frequency_cm-1": 13, "speed_km_per_s": 2.0, "lifetime_ps": 20, "percent_of_heat": 2.5}, {"branch": 2, "at": "q = (1/3, 0, −1/5)", "equivalent_wavevectors": 2, "frequency_cm-1": 15, "speed_km_per_s": 2.2, "lifetime_ps": 14, "percent_of_heat": 2.4}], "heat_capacity_weighted_anharmonic_linewidth_percent_of_frequency": 6.2, "that_linewidth_without_four_phonon_scattering_percent": 3.9, "cubic_forces_at_classical_thermal_displacements_percent_of_harmonic": 25, "four_phonon_percent_of_heat_carrying_phonons_scattering": 18, "tunnelling_percent_of_conductivity": 36}, "ground_state": {"method": "r²SCAN+rVV10", "program": "dft", "energy_above_hull_meV_per_atom": 0, "magnetic_order": "none"}, "notes_on_the_results": {"notes": ["The direction of the lowest principal value lies along b.", "The conductivity would be 15% higher without four-phonon scattering, and unchanged in the relaxation-time approximation.", "Our own correction for the longest sound waves, which phono3py's mesh samples poorly, gives 11% of the conductivity.", "The grains' walls are taken to scatter every phonon. The conductivity in grains includes 0.19 W/(m K) of tunnelling, which was calculated again with the walls' scattering added to the modes' widths. The values by axis within one grain include tunnelling.", "Tunnelling isn't calculated again for the mean values without four-phonon scattering and with one isotope of each element, but is held at 0.19 W/(m K).", "By the fitted force constants, the lowest optical mode at Γ is 34 cm⁻¹, with 97% of its kinetic energy on Se (38% on Se1 and 29% on Se4); and the lowest mode of the waves that double the cell, at q = (1/2, 1/2, 1/2), is 24 cm⁻¹, moving the atoms mostly along a, with 89% of its kinetic energy on Se (29% on Se4 and 28% on Se3). Under 40 cm⁻¹ the fit can be off by tens of cm⁻¹, and can hide a weak instability. A mode can be low because its atoms are heavy, so these shares needn't show which atom is held most loosely.", "At 600 K its phonons are strongly damped. Heat then also shifts their frequencies, which is left out, and can change the value by a third or more.", "A separate calculation of its harmonic spectrum, by frozen waves, found no imaginary mode at its own wavevectors."]}, "run_times": {"this_property": ["Drawing of randomly displaced supercells: 2 s on 4 vCPUs (AMD EPYC).", "r²SCAN+rVV10 single point, 74 runs: from 8 s (66 atoms, 4 k-points) to 70 s (88 atoms, 2×2×2 k-mesh) on 16 vCPUs, summing to 33 min.", "r²SCAN DFPT permittivity and Born charges with their ground state (22 atoms, 30 k-points, further k-points of its own for the field's response): 91 s on 16 vCPUs (AMD EPYC).", "phono3py and FourPhonon, phonon Boltzmann transport with three-phonon scattering and randomly sampled four-phonon processes, after a fit of force constants to given forces (22 atoms, 270 three-phonon q-points): 7.1 min on 16 vCPUs (Intel Xeon).", "Together these used 11 vCPU-hours."]}}